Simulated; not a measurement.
{"formula": "Cd2GeP4", "space_group": "Pnma", "property": "surface energy and band edges", "of": {"face": "(0 0 1)", "termination": "2 P, with 2 Cd at 0.47 Å beneath it as cut"}, "method": {"name": "r²SCAN on a slab, with HSE06 for the band edges that are marked so", "program": "dft", "known_error": "In our tests on ten faces, ionisation energies were on average 0.4 eV off in HSE06 and 0.8 in r²SCAN, and up to 1.1 and 1.7 too low (MgO), and seven faces' affinities 0.3 and 0.4 eV off on average, and up to 0.9 and 1.2; the surface energy is untested."}, "notes": ["The cut breaks 8.0 Cd–P (2.60 Å) bonds per nm², for the two new faces together.", "The slab is bare and stoichiometric. A learned potential (PET-OMat) chose its cut and starting positions, from which r²SCAN relaxed it, with its middle held. A reconstruction may have been missed."], "structure": {"cell": {"a": 7.056, "b": 7.043, "c": 12.35}, "sites": [["Cd", "8d", 0.0914, 0.0185, 0.1331], ["Ge", "4c", 0.418, 0.25, 0.9206], ["P", "4c", 0.0959, 0.25, 0.4168], ["P", "4c", 0.0992, 0.25, 0.9621], ["P", "8d", 0.0433, 0.5151, 0.6708]], "relaxed_in": "r²SCAN", "starting_structure": "a guess, made by putting other elements into another crystal's structure, and relaxing or resizing it with learned potentials", "slab": {"atoms": 56, "thickness_A": 24.7, "surface_cell": {"a": 7.04, "b": 7.06, "gamma": 90.0}}}, "values": {"surface_energy_J_per_m2": 0.45, "ionisation_energy_eV": 4.91, "electron_affinity_eV": 4.05, "ionisation_energy_hse06_eV": 5.12, "electron_affinity_hse06_eV": 3.85, "gap_at_face_eV": 0.86, "tensile_surface_stress_averaged_over_directions_N_per_m": 0.2, "outer_atoms_move_out_from_slab_middle_A": {"P": 0.19}}, "ground_state": {"method": "r²SCAN", "program": "dft", "energy_above_hull_meV_per_atom": 31, "magnetic_order": "none"}, "notes_on_the_results": {"notes": ["The remaining notes are on the crystal's structure and ground state.", "At its size, the gap in r²SCAN is typically 20 to 40% too narrow, by our tests, and can be under half the real one."]}, "run_times": {"this_property": ["The learned potential PET-OMat, first guess at the structure, which DFT may not use (28 atoms): 16 s on 4 vCPUs (AMD EPYC).", "The learned potential PET-OMat, screening and relaxations of candidate slabs, 3 runs (at most 128 atoms): from 73 s (1 face) to 5.8 min (12 faces) on 16 vCPUs, summing to 11 min.", "r²SCAN relaxation in a fixed cell, 7 runs (cell with vacuum): from 27 s (56 atoms, 8 k-points, 6 steps) to 2.2 min (84 atoms, 8 k-points, 7 steps) on 16 vCPUs, summing to 9.3 min.", "r²SCAN single point, 4 runs (28 atoms): from 13 s (9 k-points, cell with vacuum) to 29 s (48 k-points) on 4 vCPUs (AMD EPYC), summing to 90 s.", "r²SCAN single point, 8 runs: from 25 s (56 atoms, 16 k-points, cell with vacuum) to 3.3 min (84 atoms, 40 k-points, cell with vacuum) on 16 vCPUs, summing to 8.7 min.", "r²SCAN single point with band energies, 3 runs (cell with vacuum): from 97 s (56 atoms, 16 k-points, bands at 16 k-points) to 4.8 min (84 atoms, 40 k-points, bands at 14 k-points) on 16 vCPUs (Intel Xeon), summing to 9.0 min.", "r²SCAN single point with band energies (28 atoms, 32 k-points, bands at 1 k-point): 19 s on 4 vCPUs (AMD EPYC).", "HSE06 single point with band energies (28 atoms, 24 k-points, bands at 6 k-points): 29 s on 32 vCPUs (AMD EPYC).", "HSE06 single point, 3 runs (cell with vacuum): from 55 s (28 atoms, 9 k-points) to 8.4 min (56 atoms, 6 k-points) on 16 vCPUs (Intel Xeon), summing to 15 min.", "Together these used 15 vCPU-hours.", "These runs were for 3 cuts of its faces together."]}}